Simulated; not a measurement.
{"formula": "Cu3ZnGe", "space_group": "R-3m", "property": "relaxed structure and formation energy", "method": {"name": "r²SCAN", "program": "dft", "known_error": "On alloys and other crystals with few anions or none in our tests, it missed measured formation enthalpies by 0.05 eV per atom and volumes by 1.5% on average. Its competing phases and elements may have used any of our builds. Put on one zero, their energies agreed within 0.13 meV per atom in nine of ten, but about one magnetic run in fifty ended in another state."}, "notes": ["A learned potential took the relaxation's first steps, and DFT finished it. No distortion of lower symmetry was looked for, except any that an order of spins or orbitals brings, so the crystal may be unstable against one.", "The hull is built from a list of measured and predicted phases of these elements, in the same method. Most of those were relaxed by a learned potential and then loosely by DFT, which in a few left the potential's cell as it was.", "In our tests the cohesive energies of 22 transition metals missed by 0.4 eV per atom on average, and a compound carries its elements' errors in proportion.", "The states at the Fermi level are averaged over about 0.1 eV.", "The formation energy is relative to fcc Cu, hcp Zn and diamond Ge.", "Our list of phases has no other structure of this formula, so none was compared."], "values": {"formation_energy_eV_per_atom": 0.015, "energy_above_hull_meV_per_atom": 76, "cohesive_energy_eV_per_atom": 3.39, "band_gap_eV": 0.0, "states_at_fermi_level_per_eV_per_atom": 0.24, "unenhanced_sommerfeld_coefficient_mJ_per_K2_per_mol_of_atoms": 0.57, "density_g_per_cm3": 7.86, "volume_Å3_per_atom": 13.89, "magnetic_order": "none", "dimensions_of_bonding": 3, "is_polar": false, "nearest_neighbours_Å": {"Cu–Ge": 2.46, "Cu–Zn": 2.54}, "neighbours": {"Cu": "2 Ge at 2.46 and 2.50 Å, 6 Cu (2 at 2.52, 2 at 2.59 and 2 at 2.61 Å) and 3 Zn (1 at 2.54 and 2 at 2.56 Å)", "Zn": "9 Cu (3 at 2.54 and 6 at 2.56 Å)", "Ge": "6 Cu (3 at 2.46 and 3 at 2.50 Å) and 3 Ge at 2.95 Å"}, "shortest_distances_of_other_pairs_Å": {"Zn–Zn": 3.53, "Zn–Ge": 3.6}, "lowest_mixture_of_other_formulas": [{"formula": "Cu3Zn", "space_group": "Pm-3m", "share_of_atoms": 0.8, "formation_energy_eV_per_atom": -0.076, "structure_is_by_analogy": true}, {"formula": "Ge", "share_of_atoms": 0.2}], "energy_above_that_mixture_meV_per_atom": 76}, "structure": {"cell": {"a": 5.106, "c": 18.461}, "sites": [["Cu", "18h", 0.1644, 0.8356, 0.4414], ["Zn", "6c", 0, 0, 0.1142], ["Ge", "6c", 0, 0, 0.3314]], "relaxed_in": "r²SCAN", "before_relaxation": {"source": "a calculated one from the Alexandria database", "space_group": "R-3m", "cell": {"a": 5.176, "c": 18.687}, "sites": [["Cu", "18h", 0.1646, 0.8354, 0.4417], ["Zn", "6c", 0, 0, 0.1115], ["Ge", "6c", 0, 0, 0.3314]]}}, "notes_on_the_results": {"notes": ["No lower state came from starting with parallel spins.", "Its electrons could fill whole bands, but these overlap the next by at least 1.31 eV."]}, "run_times": {"relaxation_and_ground_state": ["The learned potential PET-MAD, first guess at the structure, which DFT may not use (10 atoms): 8 s on 4 vCPUs (AMD EPYC).", "r²SCAN single point, 5 runs (10 atoms): from 8 s (245 k-points, light settings) to 26 s (700 k-points) on 4 vCPUs (Intel Xeon), summing to 70 s.", "r²SCAN relaxation, 2 runs (10 atoms): 8 s (700 k-points, 4 steps) and 9 s (320 k-points, 6 steps) on 16 vCPUs (Intel Xeon).", "r²SCAN single point with band energies (10 atoms, 320 k-points, bands at 168 k-points): 7 s on 16 vCPUs (Intel Xeon).", "Together these used 12 vCPU-minutes."]}}